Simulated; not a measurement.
{"formula": "Na6ZnBr6Cl2", "space_group": "Fm-3m", "property": "effective masses", "method": {"name": "r²SCAN+rVV10 without spin–orbit coupling or phonons, as the bare bands' conductivity masses, averaged over each edge's carriers at 300 K", "program": "The DFT code and BoltzTraP2 26.3.1", "known_error": "We have no test on bands as narrow as its holes', whose masses depend strongly on the functional, and whose real carriers often hop as small polarons, while in our tests the electrons' masses of 12 semiconductors were 8% off HSE06's."}, "notes": ["The distance to the next band is the least at one k-point, among the states within 0.1 eV of the edge.", "Spin–orbit coupling splits a degenerate valence top, and in our tests on nine cubic crystals made the holes' density-of-states mass 1.8 times lighter.", "The remaining notes are on the crystal's structure and ground state.", "The gap of a halide in r²SCAN+rVV10 is typically 25 to 35% too narrow, by our tests."], "values": {"electron_mass_mₑ": 0.46, "electron_density_of_states_mass_mₑ": 0.45, "effective_density_of_conduction_states_at_300_K_per_cm3": 7.5e+18, "conduction_bottom_at": "Γ", "distance_to_the_next_conduction_band_eV": 1.64, "hole_mass_mₑ": 3.6, "hole_density_of_states_mass_mₑ": 11, "effective_density_of_valence_states_at_300_K_per_cm3": 9e+20, "valence_top_at": "Γ", "distance_to_the_next_valence_band_eV": 0.0}, "structure": {"cell": {"a": 11.497}, "sites": [["Na", "24d", 0, 0.25, 0.25], ["Zn", "4a", 0, 0, 0], ["Br", "24e", 0.2305, 0, 0], ["Cl", "8c", 0.25, 0.25, 0.25]], "relaxed_in": "r²SCAN+rVV10", "starting_structure": "a calculated one, made by putting other elements into a structure from the Materials Project or the Crystallography Open Database and relaxing it with the learned potential PET-OMat"}, "ground_state": {"method": "r²SCAN+rVV10", "program": "dft", "energy_above_hull_meV_per_atom": 25, "magnetic_order": "none"}, "notes_on_the_results": {"notes": ["Two bands meet at the valence top, to within 5 meV."]}, "run_times": {"this_property": ["r²SCAN+rVV10 single point with band energies, 3 runs (15 atoms, 3×3×3 k-mesh): from 8 s (bands at 1 k-point) to 13 s (bands at 20 k-points) on 4 vCPUs (Intel Xeon), summing to 31 s.", "r²SCAN+rVV10 single point with band energies, 4 runs (15 atoms, 3×3×3 k-mesh): from 11 s (bands at 69 k-points) to 81 s (bands at 320 k-points) on 16 vCPUs, summing to 2.2 min.", "BoltzTraP2, band interpolation and Boltzmann transport (15 atoms, 9 bands, 173 irreducible k-points): 8 s on 4 vCPUs (AMD EPYC).", "Together these used 39 vCPU-minutes."]}}